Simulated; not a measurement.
{"formula": "C13H11Cl2NO2S", "space_group": "P-1", "property": "relaxed structure and formation energy", "method": {"name": "r²SCAN+rVV10", "program": "dft", "known_error": "On molecular and organic crystals with hydrogen in our tests, none with a Hubbard U, it put 14 formation energies 0.1 eV per atom below their measured enthalpies, and made volumes 5% too small, on average. Its competing phases and elements may have used any of our builds. Put on one zero, their energies agreed within 0.13 meV per atom in nine of ten, but about one magnetic run in fifty ended in another state."}, "notes": ["The hull is built from a list of measured and predicted phases of these elements, in the same method. Most of those were relaxed by a learned potential and then loosely by DFT, which in a few left the potential's cell as it was.", "The formation energy leaves out zero-point energy, which matters with so much hydrogen, and in our tests those of compounds rich in N–H bonds lay 0.06 to 0.19 eV per atom below their measured enthalpies.", "The cohesive energy is relative to free atoms, and not to free molecules.", "An organic compound can lie far above the hull and still keep, since its bonds change only over high barriers.", "The groups are judged by their atoms' distances, and leave out bonds to metals.", "A label such as C1 counts that element's sites, in the structure's order.", "The formation energy is relative to graphite, H₂ molecules, O₂ molecules, N₂ molecules, orthorhombic S₈ and Cl₂ molecules.", "Our list of phases has no other structure of this formula, so none was compared.", "In a crystal of molecules, the gap in r²SCAN+rVV10 was typically 35 to 45% narrower than by G₀W₀ in our tests."], "structure": {"cell": {"a": 8.004, "b": 7.899, "c": 10.635, "alpha": 94.51, "beta": 97.1, "gamma": 106.05}, "sites": [["C", "2i", 0.0503, 0.2869, 0.048], ["C", "2i", 0.0639, 0.4537, 0.2469], ["C", "2i", 0.1173, 0.5725, 0.7777], ["C", "2i", 0.13, 0.7408, 0.9769], ["C", "2i", 0.1501, 0.3852, 0.1594], ["C", "2i", 0.2188, 0.6708, 0.8912], ["C", "2i", 0.2581, 0.0948, 0.3566], ["C", "2i", 0.2682, 0.9278, 0.313], ["C", "2i", 0.4169, 0.9618, 0.6531], ["C", "2i", 0.4129, 0.7028, 0.9278], ["C", "2i", 0.4254, 0.7937, 0.6079], ["C", "2i", 0.4104, 0.2325, 0.3972], ["C", "2i", 0.431, 0.8984, 0.3088], ["H", "2i", 0.1386, 0.5268, 0.336], ["H", "2i", 0.1321, 0.1178, 0.3627], ["H", "2i", 0.1636, 0.6875, 0.5289], ["H", "2i", 0.1487, 0.8197, 0.284], ["H", "2i", 0.2036, 0.819, 0.0647], ["H", "2i", 0.2909, 0.4061, 0.1786], ["H", "2i", 0.4045, 0.3619, 0.4346], ["H", "2i", 0.4437, 0.5778, 0.9368], ["H", "2i", 0.4426, 0.7688, 0.2772], ["H", "2i", 0.4582, 0.7866, 0.0189], ["H", "2i", 0.4884, 0.7672, 0.8572], ["O", "2i", 0.074, 0.3535, 0.5724], ["O", "2i", 0.3697, 0.4491, 0.706], ["N", "2i", 0.2717, 0.6512, 0.5643], ["S", "2i", 0.2123, 0.4881, 0.6541], ["Cl", "2i", 0.1501, 0.1952, 0.9363], ["Cl", "2i", 0.2142, 0.9966, 0.6611]], "relaxed_in": "r²SCAN+rVV10", "before_relaxation": {"source": "a measured one from the Crystallography Open Database", "space_group": "P-1", "cell": {"a": 8.089, "b": 8.096, "c": 10.946, "alpha": 96, "beta": 97.11, "gamma": 105.67}, "sites": [["C", "2i", 0.0415, 0.2842, 0.0464], ["C", "2i", 0.0559, 0.4435, 0.2431], ["C", "2i", 0.1225, 0.5807, 0.7792], ["C", "2i", 0.1344, 0.7423, 0.9761], ["C", "2i", 0.1393, 0.3783, 0.1574], ["C", "2i", 0.2215, 0.6757, 0.8907], ["C", "2i", 0.272, 0.0913, 0.3564], ["C", "2i", 0.286, 0.9308, 0.3174], ["C", "2i", 0.4064, 0.956, 0.6521], ["C", "2i", 0.417, 0.7092, 0.9254], ["C", "2i", 0.4177, 0.7931, 0.6116], ["C", "2i", 0.4204, 0.2302, 0.3948], ["C", "2i", 0.4447, 0.905, 0.3138], ["H", "2i", 0.12, 0.5057, 0.3182], ["H", "2i", 0.1628, 0.1079, 0.3573], ["H", "2i", 0.178, 0.678, 0.534], ["H", "2i", 0.1861, 0.8381, 0.2931], ["H", "2i", 0.1974, 0.8069, 0.0507], ["H", "2i", 0.259, 0.3964, 0.1729], ["H", "2i", 0.4109, 0.3385, 0.4247], ["H", "2i", 0.443, 0.6011, 0.9307], ["H", "2i", 0.4534, 0.7947, 0.2886], ["H", "2i", 0.4567, 0.7823, 0.0044], ["H", "2i", 0.4747, 0.7655, 0.863], ["O", "2i", 0.0732, 0.3641, 0.5795], ["O", "2i", 0.3667, 0.4576, 0.7054], ["N", "2i", 0.2673, 0.6494, 0.5701], ["S", "2i", 0.212, 0.4959, 0.6569], ["Cl", "2i", 0.1405, 0.1997, 0.9352], ["Cl", "2i", 0.2051, 0.9894, 0.6578]]}}, "values": {"formation_energy_eV_per_atom": -0.159, "energy_above_hull_meV_per_atom": 275, "cohesive_energy_eV_per_atom": 4.9, "band_gap_eV": 3.5, "gap_is_direct": false, "least_direct_gap_eV": 3.54, "density_g_per_cm3": 1.65, "volume_Å3_per_atom": 10.61, "magnetic_order": "none", "covalent_groups_of_non_metals_per_formula_unit": {"C13H11Cl2NO2S": 1}, "dimensions_of_bonding": 0, "is_polar": false, "nearest_neighbours_Å": {"H–N": 1.02, "C–H": 1.08, "C–C": 1.38, "O–S": 1.43, "C–Cl": 1.73}, "neighbours": {"C1 and C9": "2 C at 1.39 to 1.40 Å (121° apart) and 1 Cl at 1.73 Å", "C2, C4, C5, C7, C8, C12 and C13": "1 H at 1.08 Å and 2 C at 1.38 to 1.40 Å (C–C–C 118 to 121°)", "C3": "2 C at 1.40 and 1.41 Å (121° apart) and 1 S at 1.77 Å", "C6": "3 C (1 at 1.39, 1 at 1.41 and 1 at 1.50 Å)", "C10": "3 H at 1.09 Å and 1 C at 1.50 Å", "C11": "2 C at 1.39 and 1.40 Å and 1 N at 1.42 Å", "H1, H2, H4, H5, H6, H7, H8, H9, H10 and H11": "1 C at 1.08 to 1.09 Å", "H3": "1 N at 1.02 Å, facing 1 O at 2.00 Å (N–H···O 154°)", "O1 and O2": "1 S at 1.43 to 1.44 Å", "N": "1 H at 1.02 Å, 1 C at 1.42 Å and 1 S at 1.66 Å (C–N–S 120°)", "S": "2 O at 1.43 and 1.44 Å (120° apart), 1 N at 1.66 Å and 1 C at 1.77 Å", "Cl1 and Cl2": "1 C at 1.73 Å"}, "lowest_mixture_of_other_formulas": [{"formula": "C", "share_of_atoms": 0.417}, {"formula": "NH4Cl", "space_group": "P-43m", "share_of_atoms": 0.2, "formation_energy_eV_per_atom": -0.706, "structure_is_from": "the Materials Project"}, {"formula": "(H3O)Cl·2H2O", "space_group": "Cc", "share_of_atoms": 0.183, "formation_energy_eV_per_atom": -1.036, "structure_is_from": "the Materials Project"}, {"formula": "CH4", "space_group": "I-43m", "share_of_atoms": 0.083, "formation_energy_eV_per_atom": -0.258, "structure_is_from": "the Materials Project"}, {"formula": "(H3O)Cl", "space_group": "R3m", "share_of_atoms": 0.083, "formation_energy_eV_per_atom": -0.969, "structure_is_from": "the Materials Project"}, {"formula": "S", "share_of_atoms": 0.033}], "energy_above_that_mixture_meV_per_atom": 275}, "measured": ["Measured at 299 K: a = 8.089 Å, b = 8.096 Å, c = 10.946 Å, α = 96.00°, β = 97.11° and γ = 105.67° (Gowda et al., Acta Crystallographica E, 2009; COD 2221520). The relaxed volume is 6.0% smaller. In the measured cell, the relaxed fractional coordinates put every atom but H within 0.15 Å of its measured place, and every H within 0.30 Å. A measured place of H is often rough, above all where it was found with X-rays, which hardly see H and put it too near the atom that it is bonded to."], "notes_on_the_results": {"notes": ["DFT reaches this structure both by itself and after a learned potential has taken the relaxation's first steps. No distortion of lower symmetry was looked for, except any that an order of spins or orbitals brings, so the crystal may be unstable against one.", "Its volume ends 6% smaller than in the measured structure from which it began. The calculation leaves out thermal and zero-point expansion.", "The strongest bonds, judged by their lengths, form separate C₁₃H₁₁O₂NSCl₂ groups, and the shortest contact between those is H–O at 2.00 Å. Between atoms other than H it is O–N at 2.95 Å.", "No moments survive from a start with parallel spins.", "The band gap is indirect, from the zone-boundary point k = (0.5, 0, 0) to the zone-boundary point k = (−0.5, 0.5, 0.5). The least direct gap lies at the zone-boundary point k = (−0.5, 0.5, 0.5). Here k is in the reciprocal axes of the conventional cell."]}, "run_times": {"relaxation_and_ground_state": ["The learned potential PET-MAD, first guess at the structure, which DFT may not use (60 atoms): 57 s on 4 vCPUs (AMD EPYC).", "r²SCAN+rVV10 single point, 2 runs (60 atoms, 18 k-points, spin-polarised): 12 to 19 s each on 16 vCPUs.", "r²SCAN+rVV10 relaxation, 4 runs (60 atoms): from 17 s (18 k-points, 2 steps) to 46 s (12 k-points, 11 steps) on 16 vCPUs, summing to 2.2 min.", "r²SCAN+rVV10 single point with band energies, 3 runs (60 atoms, 18 k-points): from 17 s (bands at 45 k-points) to 53 s (bands at 87 k-points) on 16 vCPUs, summing to 87 s.", "Together these used 70 vCPU-minutes."]}}